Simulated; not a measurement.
{"formula": "C8H18N3S3V", "space_group": "P2_1", "property": "spin–orbit splittings at the band edges", "method": {"name": "r²SCAN with spin–orbit coupling", "program": "dft", "known_error": "In our tests on 11 semiconductors with no atom heavier than tellurium, r²SCAN's split-off energies were typically 5% under the measured ones (in Carrier and Wei, arXiv:cond-mat/0403409), while its gaps are usually too narrow, and its spin splittings have had only one test against measurement (Sakano et al., arXiv:1205.3005)."}, "notes": ["The bands, and so the gap, were made self-consistent with spin–orbit coupling, with no atom moved.", "Coordinates of k are in the reciprocal axes of the conventional cell.", "The remaining notes are on the crystal's structure and ground state.", "In a crystal of molecules, the gap in r²SCAN+rVV10 was typically 35 to 45% narrower than by G₀W₀ in our tests."], "values": {"r²SCAN_gap_without_the_coupling_eV": 2.08, "r²SCAN_gap_with_the_coupling_eV": 2.08, "valence_top_at": "zone-boundary point k = (0.5, 0, 0)", "conduction_bottom_at": "Γ", "valence_spin_splitting_meV": 0, "valence_spin_splitting_coefficient_α_eV_Å": "under 0.05", "conduction_spin_splitting_meV": 0, "conduction_spin_splitting_coefficient_α_eV_Å": "under 0.05"}, "structure": {"cell": {"a": 7.282, "b": 11.413, "c": 7.49, "beta": 90.72}, "sites": [["N", "2a", 0.0656, 0, 0.2085], ["N", "2a", 0.277, 0.4874, 0.1967], ["N", "2a", 0.3617, 0.4842, 0.3514], ["H", "2a", -0.0233, 0.7475, 0.7572], ["H", "2a", 0.0974, 0.086, 0.4571], ["H", "2a", 0.0426, 0.2187, 0.6835], ["H", "2a", 0.1198, 0.5225, 0.5832], ["H", "2a", 0.1873, 0.8824, 0.3928], ["H", "2a", 0.1763, 0.8336, 0.1666], ["H", "2a", 0.1386, 0.3398, 0.57], ["H", "2a", 0.159, 0.7318, 0.6088], ["H", "2a", 0.216, 0.1458, 0.1243], ["H", "2a", 0.3454, 0.0429, 0.2522], ["H", "2a", 0.3633, 0.9118, -0.0072], ["H", "2a", 0.4109, 0.0554, 0.9207], ["H", "2a", 0.3777, 0.3022, 0.3476], ["H", "2a", 0.3638, 0.666, 0.359], ["H", "2a", 0.4139, 0.1021, 0.6215], ["H", "2a", 0.4048, 0.8734, 0.6556], ["H", "2a", 0.4649, 0.3703, 0.5458], ["H", "2a", 0.432, 0.5963, 0.5626], ["V", "2a", 0.1394, 0.4931, 0.0167], ["C", "2a", 0.0097, 0.5721, 0.6454], ["C", "2a", 0.101, 0.8789, 0.2712], ["C", "2a", 0.074, 0.3121, 0.6939], ["C", "2a", 0.0839, 0.6873, 0.7142], ["C", "2a", 0.2399, 0.0526, 0.1472], ["C", "2a", 0.3044, 0.9991, 0.9751], ["C", "2a", 0.4566, 0.376, 0.4001], ["C", "2a", 0.4417, 0.5936, 0.417], ["S", "2a", 0.1143, -0.0093, 0.8145], ["S", "2a", 0.2377, 0.3279, 0.8791], ["S", "2a", 0.2419, 0.6648, 0.9027]], "relaxed_in": "r²SCAN+rVV10", "starting_structure": "a measured one from the Crystallography Open Database"}, "ground_state": {"method": "r²SCAN+rVV10", "program": "dft", "energy_above_hull_meV_per_atom": 168, "magnetic_order": "none"}, "notes_on_the_results": {"notes": ["Without the coupling, neither edge is a threefold level that lies clear of the other bands, so no split-off energy is given.", "Spins at the valence edge: the band's two branches lie within 1 meV of each other. Near the zone-boundary point k = (0.5, 0, 0) they have no splitting that is linear in k, or one with a coefficient under 0.05 eV Å.", "Spins at the conduction edge: the band's two branches lie within 1 meV of each other. Near Γ they have no splitting that is linear in k, or one with a coefficient under 0.05 eV Å.", "The remaining notes are on the crystal's structure and ground state.", "Its volume ends 6% smaller than in the measured structure from which it began. The calculation leaves out thermal and zero-point expansion."]}, "run_times": {"this_property": ["r²SCAN single point, 2 runs (66 atoms): 9 s (18 k-points) and 36 s (72 k-points) on 16 vCPUs.", "r²SCAN single point with band energies, 2 runs (66 atoms, 18 k-points): 22 s (bands at 28 k-points) and 63 s (bands at 69 k-points) on 16 vCPUs.", "r²SCAN+SOC single point with band energies (66 atoms, 18 k-points, with a search for the band edges over many further k-points): 98 s on 16 vCPUs (AMD EPYC).", "Together these used 61 vCPU-minutes."]}}